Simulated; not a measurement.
{"material": "amorphous As₃₁Ge₅Se₆₄", "family": "selector and phase-change alloys", "design": {"base": "Se", "second": "As", "second_percent": 31, "third": "Ge", "third_percent": 5, "fourth": null, "fourth_percent": 0}, "nominal_atomic_percent": {"As": 31.0, "Ge": 5.0, "Se": 64.0}, "method": "One cell of this glass, which learned potentials quenched from the melt and DFT then relaxed. One cell's values scatter about the glass's. The melts were cooled under a load, which was chosen to bring six trial glasses near their measured densities. So fast a quench leaves more disorder than a real glass has, and the composition may really crystallise or unmix. VASP then calculated the cells in r²SCAN+rVV10 at one k-point, without spin. A cell counts as relaxed if no force is over 0.15 eV/Å. A learned potential proposes how the ions follow a strain or a field, and directions in which it slides are pinned. That can leave one cell's modulus a fifth too high. The moduli are Voigt's averages, an upper bound. Neighbours are counted within 0.4 Å of the sum of their covalent radii but not across four-membered rings, and their means are over the atoms. The mean bond length averages each kind of bond's median. The formation energy is from the elements' crystals and molecules, whose runs had their own cutoff and k-meshes, with no correction. The electrons' responses are plain r²SCAN's. The spectrum is of independent electrons on a finer mesh, with the empty bands raised by HSE06's shift. Tauc's line is fitted where α is 100,000 to 400,000 per cm. The index is at 1550 nm, from that spectrum alone. The index leaves out the defects' absorption, below the Tauc gap or under 0.25 eV in r²SCAN. A nearly gapless cell's index can be a fifth from the others'.", "check_against_measurements": {"summary": "Against measurements on chalcogenide films and glasses, this method's mean error, and its root-mean-square error in a change, were: density 3% low and 4% (32 cases, and 1 with no value); Young's modulus 14% low and 20% (32 cases); index 7% high and 11% (18 cases); dielectric constant κ 4% high and 24% (8 cases, and 2 with no value); Tauc gap 22% low and 29% (27 cases). Over amorphous materials of all sorts, they were 1% high and 2% for 50 bond lengths, and 1% high and 13% for 53 coordination numbers. Between like materials the Tauc gap did no better than predicting no change. There were too few cases to judge dielectric constant κ. No formation energy or thermal conductivity was compared.", "properties": {"density": {"bar": "met", "least_change_taken_as_resolved": "10%"}, "Young's modulus": {"bar": "missed, with an error in a change of 20%, against a bar of 13% and 44% for predicting no change", "least_change_taken_as_resolved": "22%"}, "refractive index": {"bar": "missed, with an error in a change of 11%, against a bar of 3.5% and 22% for predicting no change", "least_change_taken_as_resolved": "13%"}, "mean bond length": {"bar": "missed, with an error in a change of 2.7% among films, against a bar of 2% and 22% for predicting no change", "least_change_taken_as_resolved": "4%"}, "mean coordination number": {"bar": "missed, with an error in a change of 13% (15% among films), against a bar of 10% and 69% for predicting no change", "least_change_taken_as_resolved": "17%"}}, "failed": {"Tauc gap, between like materials": "an error in a change of 29%, against a bar of 9% and 24% for predicting no change"}}, "atoms_in_the_cell": {"As": 30, "Ge": 5, "Se": 62}, "density_g_per_cm3": 4.422, "youngs_modulus_gpa": 17.003, "mean_coordination": 2.433, "mean_bond_length_angstrom": 2.411, "formation_energy_ev_per_atom": -0.064, "static_dielectric_constant": 10.687, "refractive_index": 2.798, "tauc_gap_ev": 1.521, "bulk_modulus_gpa": 13.531, "shear_modulus_gpa": 6.587, "electronic_dielectric_constant": 7.59, "hse06_gap_between_levels_at_gamma_ev": 1.129, "failures": [], "structure_from_the_learned_potential": {"cubic_cell_side_angstrom": 14.16, "positions_angstrom": {"As": [[2.118, 6.799, 12.413], [12.111, 11.573, 7.651], [4.413, 8.244, 9.274], [12.447, 6.704, 7.144], [6.052, 13.301, 9.14], [5.556, 6.575, 10.743], [2.192, 1.075, 5.901], [0.007, 5.426, 0.618], [6.334, 5.691, 3.87], [5.694, 3.72, 0.893], [5.873, 11.669, 12.245], [9.431, 0.524, 4.668], [6.643, 1.618, 6.497], [5.046, 12.357, 5.919], [10.768, 2.346, 11.527], [0.837, 8.538, 5.142], [9.208, 11.224, 13.523], [11.594, 8.945, 4.07], [1.601, 2.299, 0.582], [8.089, 4.824, 12.669], [11.826, 5.284, 2.95], [4.233, 8.008, 1.824], [4.33, 11.86, 1.516], [14.116, 13.42, 9.725], [13.304, 4.146, 9.42], [10.462, 0.499, 1.463], [13.958, 9.057, 13.717], [11.125, 12.183, 10.809], [1.009, 12.82, 13.079], [13.034, 1.102, 4.002]], "Ge": [[7.898, 4.616, 6.619], [7.593, 8.309, 7.32], [4.25, 8.238, 5.607], [10.57, 8.313, 0.606], [0.669, 1.978, 11.592]], "Se": [[1.076, 8.829, 11.675], [3.865, 11.027, 13.48], [1.776, 9.268, 1.92], [6.533, 6.672, 1.726], [1.756, 12.312, 10.845], [13.614, 4.002, 11.869], [13.433, 10.361, 4.8], [11.403, 2.689, 9.234], [13.248, 11.339, 13.356], [2.757, 2.005, 12.671], [11.876, 8.067, 12.802], [4.281, 6.733, 7.409], [7.248, 12.523, 14.037], [0.197, 12.594, 7.515], [2.117, 3.236, 4.748], [11.611, 10.014, 1.939], [5.648, 3.914, 6.478], [6.511, 8.902, 5.247], [2.65, 9.984, 5.845], [12.407, 10.425, 9.77], [10.437, 4.578, 12.389], [2.174, 6.009, 10.137], [9.749, 9.376, 7.096], [0.926, 13.99, 4.255], [5.908, 3.401, 3.236], [12.73, 13.967, 2.025], [3.483, 6.827, 3.849], [4.06, 12.35, 8.14], [8.521, 1.549, 11.209], [4.112, 4.702, 10.303], [8.722, 5.562, 4.624], [9.745, 10.278, 4.931], [13.448, 0.375, 12.685], [0.291, 7.94, 7.469], [11.586, 14.089, 5.585], [4.456, 7.416, 12.696], [13.213, 4.484, 6.323], [10.662, 13.221, 8.677], [4.338, 0.442, 5.009], [5.159, 13.769, 11.365], [5.218, 1.3, 0.632], [1.426, 4.604, 6.492], [10.094, 2.27, 3.07], [9.141, 13.14, 2.776], [5.577, 1.437, 8.629], [8.116, 6.226, 8.367], [8.993, 11.093, 11.126], [7.371, 3.536, 10.751], [5.467, 9.965, 2.477], [8.907, 2.558, 7.147], [3.247, 1.114, 1.895], [9.985, 6.307, 1.715], [12.199, 6.299, 9.51], [13.722, 6.732, 2.625], [2.192, 4.571, 1.189], [7.97, 3.248, 0.293], [7.286, 12.825, 6.342], [6.492, 9.495, 9.048], [1.027, 1.422, 9.323], [12.714, 3.646, 1.413], [8.393, 9.052, 14.149], [2.072, 11.548, 2.263]]}}, "structure_relaxed_by_dft": {"cubic_cell_side_angstrom": 14.127, "positions_angstrom": {"As": [[2.242, 6.832, 12.388], [12.034, 11.559, 7.738], [4.462, 8.401, 9.251], [12.547, 6.629, 6.914], [5.962, 13.434, 9.271], [5.692, 6.708, 10.645], [2.25, 0.746, 5.859], [0.098, 5.599, 0.998], [6.174, 5.469, 3.987], [5.629, 3.546, 0.867], [5.767, 11.782, 12.281], [9.436, 0.511, 4.58], [6.546, 1.464, 6.438], [5.208, 12.19, 6.121], [10.874, 2.524, 11.473], [0.907, 8.782, 4.968], [9.112, 11.335, 13.61], [11.55, 9.132, 4.183], [1.579, 2.403, 0.644], [7.956, 4.799, 12.596], [11.677, 5.117, 3.043], [4.394, 7.701, 1.833], [3.896, 11.559, 1.524], [13.989, 13.628, 9.73], [13.313, 4.276, 9.341], [10.431, 0.212, 1.385], [14.065, 9.322, 13.201], [11.023, 12.367, 10.862], [1.087, 13.077, 13.05], [13.079, 0.908, 3.909]], "Ge": [[7.751, 4.497, 6.663], [7.608, 8.21, 7.221], [4.284, 8.286, 5.586], [10.721, 8.371, 0.719], [0.635, 2.226, 11.568]], "Se": [[1.266, 8.816, 11.294], [3.683, 11.001, 13.332], [1.369, 8.758, 0.99], [6.508, 6.556, 1.781], [1.728, 12.554, 10.826], [13.562, 4.254, 11.824], [13.387, 10.574, 4.902], [11.324, 2.925, 9.146], [13.246, 11.505, 13.343], [2.724, 2.187, 12.67], [12.164, 7.923, 12.926], [4.285, 6.827, 7.435], [7.038, 12.409, 0.108], [0.121, 12.67, 7.575], [2.129, 2.929, 4.73], [11.77, 10.074, 1.976], [5.476, 3.959, 6.407], [6.574, 8.736, 5.109], [2.748, 10.128, 5.808], [12.304, 10.536, 9.929], [10.332, 4.696, 12.421], [2.308, 5.86, 10.16], [9.763, 9.292, 7.095], [0.945, 13.677, 4.189], [5.75, 3.229, 3.232], [12.707, 13.67, 1.974], [3.364, 6.856, 3.902], [4.039, 12.337, 8.25], [8.675, 1.538, 11.247], [4.354, 4.74, 10.232], [8.555, 5.385, 4.617], [9.749, 10.501, 5.063], [13.422, 0.611, 12.71], [0.46, 7.834, 7.174], [11.575, 14.074, 5.574], [4.58, 7.264, 12.709], [13.259, 4.271, 6.394], [10.539, 13.237, 8.663], [4.294, 14.126, 4.833], [5.136, 13.95, 11.495], [5.128, 1.134, 0.638], [1.531, 4.37, 6.448], [10.138, 2.107, 2.849], [9.117, 12.919, 2.835], [5.364, 1.512, 8.532], [8.091, 6.148, 8.359], [8.859, 11.344, 11.221], [7.418, 3.417, 10.684], [5.356, 9.837, 2.389], [8.737, 2.407, 7.178], [3.127, 0.984, 1.856], [9.996, 6.405, 1.779], [12.338, 6.502, 9.314], [13.577, 6.585, 3.128], [2.291, 4.622, 1.355], [7.939, 3.266, 0.303], [7.391, 13.052, 6.562], [6.529, 9.585, 8.832], [0.985, 1.624, 9.285], [12.788, 3.683, 1.447], [8.572, 9.021, 14.055], [1.63, 10.8, 2.074]]}}, "run_times": ["melt and quench on a learned NEP in LAMMPS, and an anneal on PET-MAD-S 1.6, 6 runs (97 to 103 atoms): 1,521 to 1,635 s each on 4 vCPUs (AMD EPYC).", "r²SCAN+rVV10 relaxation in VASP, 6 runs (97 to 103 atoms): 594 to 3,934 s each on 16 vCPUs (AMD EPYC).", "r²SCAN response to a field in VASP, 4 runs (97 to 103 atoms): 2,036 to 3,321 s each on 16 vCPUs (AMD EPYC).", "r²SCAN+rVV10 force constants in VASP, 4 runs (97 to 103 atoms): 518 to 1,012 s each on 16 vCPUs (AMD EPYC).", "r²SCAN+rVV10 elastic constants in VASP, 6 runs (97 to 103 atoms): 723 to 3,141 s each on 16 vCPUs (AMD EPYC, Intel Xeon).", "HSE06 levels in VASP, 4 runs (97 to 103 atoms): 224 to 320 s each on 16 vCPUs (AMD EPYC).", "r²SCAN optical spectrum in VASP, 4 runs (97 to 103 atoms): 616 to 1,071 s each on 16 vCPUs (AMD EPYC)."]}